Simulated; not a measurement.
{"formula": "Rh6IrPt", "space_group": "P4/mmm", "property": "Mössbauer parameters", "of": {"nucleus": "193Ir"}, "method": {"name": "r²SCAN", "program": "dft", "known_error": "These runs use's own PAW data, which differ from the ground state's."}, "notes": ["Spin–orbit coupling is left out, which can move the gradients at and beside Ir and Pt. In our tests it moved some heavy elements' by next to nothing, and Bi's in Bi₂Se₃ by over half."], "values": {"sites": {"Ir": {"isomer_shift_mm_per_s": 0.75, "quadrupole_splitting_mm_per_s": -0.35, "Vzz_1e21_V_per_m2": -2.3, "asymmetry": 0, "Vzz_axis": "along c"}}}, "structure": {"cell": {"a": 3.82, "c": 7.653}, "sites": [["Rh", "1a", 0, 0, 0], ["Rh", "1b", 0, 0, 0.5], ["Rh", "4i", 0, 0.5, 0.2453], ["Ir", "1c", 0.5, 0.5, 0], ["Pt", "1d", 0.5, 0.5, 0.5]], "relaxed_in": "r²SCAN", "starting_structure": "a calculated one from the Open Quantum Materials Database"}, "ground_state": {"method": "r²SCAN", "program": "dft", "energy_above_hull_meV_per_atom": 0, "magnetic_order": "none"}, "notes_on_the_results": {"notes": ["The parameters are for atoms at rest. Velocities are for the γ ray of 73 keV. The splitting has the sign of eQVzz, for the ground level's tabulated quadrupole moment Q of +751 mb (Stone, IAEA, INDC(NDS)-0833, 2021).", "At Ir, a coarser mesh of k-points changes the quadrupole splitting by 0.02 mm/s.", "By Löwdin's projections in the DFT code, Ir's d orbitals hold 7.79 electrons, and dxy + dx²−y² − (dxz + dyz)/2 − dz² is 0.00, with z along the axis of Vzz. These counts move charge from anions to cations, so they compare only between sites with like neighbours, and to about 0.03 electron. A positive imbalance makes Vzz more positive, but uneven p orbitals, which aren't counted, often outweigh it.", "The isomer shift is against Ir metal, from the density at the nucleus by a straight line that is fitted to the measured shifts of 7 sites. So few sites make the known error itself unsure, and five of them are complex ions, which we calculated in salts of our own choice."]}, "run_times": {"this_property": ["r²SCAN single point with electric field gradients (8 atoms, 3,388 k-points): 1.7 min on 4 vCPUs (Intel Xeon).", "r²SCAN single point with electric field gradients on a coarser k-mesh as a check (8 atoms, 1,690 k-points): 34 s on 4 vCPUs (Intel Xeon).", "r²SCAN single point (8 atoms, 810 k-points): 24 s on 4 vCPUs (AMD EPYC).", "Together these used 11 vCPU-minutes."]}}